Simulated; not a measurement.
{"formula": "W2MoS6", "space_group": "P-6m2", "property": "effective masses", "method": {"name": "r²SCAN+rVV10 without spin–orbit coupling or phonons, as the bare bands' conductivity masses, averaged over each edge's carriers at 300 K", "program": "The DFT code and BoltzTraP2 26.3.1", "known_error": "In our tests against HSE06 with spin–orbit coupling, r²SCAN's mean masses were 8% off for the electrons of 12 semiconductors and 13% off for the holes of nine, which were mostly too light."}, "notes": ["A carrier's mass is the harmonic mean over directions.", "The distance to the next band is the least at one k-point, among the states within 0.1 eV of the edge.", "Spin–orbit coupling on its heavy atoms can change the masses markedly."], "caution": "The crystal's structure or ground state is in some doubt; see the notes after the results.", "values": {"electron_mass_mₑ": 0.72, "electron_masses_by_direction_mₑ": {"in the ab plane": 0.48, "along c": 33}, "electron_density_of_states_mass_mₑ": 1.6, "effective_density_of_conduction_states_at_300_K_per_cm3": 5.3e+19, "conduction_bottom_at": "K", "distance_to_the_next_conduction_band_eV": 0.37, "hole_mass_mₑ": 0.77, "hole_masses_by_direction_mₑ": {"in the ab plane": 0.77, "along c": 0.78}, "hole_density_of_states_mass_mₑ": 0.75, "effective_density_of_valence_states_at_300_K_per_cm3": 1.6e+19, "valence_top_at": "A", "distance_to_the_next_valence_band_eV": 0.08}, "structure": {"cell": {"a": 3.17, "c": 19.293}, "sites": [["W", "2g", 0, 0, 0.3231], ["Mo", "1c", "1/3", "2/3", 0], ["S", "2g", 0, 0, 0.0807], ["S", "2h", "1/3", "2/3", 0.2421], ["S", "2h", "1/3", "2/3", 0.404]], "relaxed_in": "r²SCAN+rVV10", "starting_structure": "a calculated one from the Alexandria database"}, "ground_state": {"method": "r²SCAN+rVV10", "program": "dft", "energy_above_hull_meV_per_atom": 8, "magnetic_order": "none"}, "notes_on_the_results": {"notes": ["The remaining notes are on the crystal's structure and ground state.", "The crystal's relaxation moved far from the starting structure.", "At its size, the gap in r²SCAN+rVV10 is typically 20 to 40% too narrow, by our tests, and can be under half the real one."]}, "run_times": {"this_property": ["r²SCAN+rVV10 single point with band energies, 4 runs (9 atoms, 98 k-points): from 7 s (bands at 1 k-point) to 12 s (bands at 44 k-points) on 4 vCPUs (AMD EPYC), summing to 39 s.", "r²SCAN+rVV10 single point with band energies, 3 runs (9 atoms, 98 k-points): from 9 s (bands at 145 k-points) to 13 s (bands at 320 k-points) on 16 vCPUs (AMD EPYC), summing to 31 s.", "BoltzTraP2, band interpolation and Boltzmann transport (9 atoms, 5 bands, 211 irreducible k-points): 33 s on 4 vCPUs (Intel Xeon).", "Together these used 13 vCPU-minutes."]}}